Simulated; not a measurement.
{"formula": "HfNi4Pd", "space_group": "F-43m", "property": "magnetocrystalline anisotropy and orbital moments", "method": {"name": "r²SCAN with spin–orbit coupling, by second variation with a local stand-in for r²SCAN's exchange–correlation kernel in the spins' response", "program": "dft", "known_error": "We haven't tested its orbital moments against measurements."}, "notes": ["Orbital moments are means over a site's atoms, within atomic spheres, in second variation, and positive where parallel to the atom's spin.", "The finest k-mesh has 512 points, with 54 empty bands and a smearing of 0.1 eV."], "caution": "The crystal's structure or ground state is in some doubt; see the notes after the results.", "values": {"anisotropy_constant_MJ_per_m3": null, "spin_magnetisation_T": 0.19, "orbital_moments_μB": {"spins along a": {"Hf": -0.005, "Ni": 0.027, "Pd": 0.009}}}, "structure": {"cell": {"a": 6.709}, "sites": [["Hf", "4a", 0, 0, 0], ["Ni", "16e", 0.6243, 0.6243, 0.6243], ["Pd", "4c", 0.25, 0.25, 0.25]], "relaxed_in": "r²SCAN", "starting_structure": "a calculated one from the Open Quantum Materials Database"}, "ground_state": {"method": "r²SCAN", "program": "dft", "energy_above_hull_meV_per_atom": 0, "magnetic_order": "ferromagnetic"}, "notes_on_the_results": {"notes": ["Spin–orbit coupling is added to the collinear state by second variation. In r²SCAN the spin moments within atomic spheres are Hf −0.09, Ni 0.38, Pd 0.05 μB.", "The crystal and its order are cubic, so to second order in the coupling no direction is favoured. The fourth-order constant that is left isn't calculated. In a metal it is usually some hundredths of a MJ/m³, but can be much more where an atom has a large orbital moment.", "The remaining notes are on the crystal's structure and ground state.", "DFT often gives a metal weak moments that the real one lacks, so this one's may not be real."]}, "run_times": {"this_property": ["r²SCAN single point with force-theorem magnetic anisotropy (6 atoms, 8×8×8 k-mesh, spin-polarised): 47 s on 4 vCPUs (AMD EPYC)."]}}